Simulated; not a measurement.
{"step": "WH2Cp2* → WHCp2* + H*", "abbreviations": {"Cp": "cyclopentadienyl, C5H5"}, "face": "W(110)", "about": "Part of a network of reactions for the thermal atomic layer deposition of W on itself. The slab was cut from the crystal at rev-vdW-DF2's lattice (a = 3.172 Å), and is 6.7 Å thick, with its lowest 50% of atoms held. In rev-vdW-DF2's tests of this slab with Cl, CO and an adatom, a finer k-mesh than the energies' moved an energy of adsorption by up to 0.04 eV (2.1%), a wider cell (where the site was the same) by 0.010 eV (0.5%), and more held layers by 0.02 eV (0.8%), where the percentages are of those energies' mean size.", "method": "Plane-wave PAW DFT in our DFT code. rev-vdW-DF2 made the structures and vibrations, from starts that learned potentials proposed, and r²SCAN+rVV10, optB88-vdW and RPBE are single points on those structures. optB88-vdW is close kin to rev-vdW-DF2, so their agreement shows little, and RPBE has no dispersion, so it binds large fragments too weakly. A star marks what is adsorbed. Each fragment is alone in its cell on a clean face, where a film that grows is crowded and rough. Energies are electronic, with no zero-point energy unless they say so. The slab is W100, with its lowest 50 atoms held, in a cell of 1.78 nm² by 25 Å, with a dipole correction. Its k-mesh is 2×2 shifted for structures and 3×3 shifted for energies, which are extrapolated from a Gaussian smearing of 0.2 eV. Each energy had a search for lower electronic states. rev-vdW-DF2's also tested for a magnet, and the other methods have spin only where it found one. Wavenumbers are with the slab held still, so by the reduced mass the stretch of a bond to one of its atoms is too low, by up to about half where that atom is much the lighter. Reactants and products are each at their lowest found, and apart, from runs that aren't among those timed here. For a metal complex that any cycle doses, a whole silane, H2, O2, O3 and N2O, that is only among the forms in which it lands from the gas. Free molecules and solids were relaxed in rev-vdW-DF2 too, in cells and meshes of their own, and each method has one cutoff for them and the slab. Atoms count as bonded within 1.22 times the sum of their covalent radii plus 0.1 Å, and hollows of different stacking aren't told apart.", "search": "The learned potential PET-MAD began 18 scans and 40 guesses with the bonds half made, and refined the lowest, which it also tried at 24 other places. Another learned potential climbed from 32 copies of the lowest tops. A second search began from a low pose of WH2Cp2* that DFT had relaxed. DFT tried 4 of the lowest paths, and a lower one may exist. Moves between sites and conformers are taken to be faster than the step. One calculator jumped between all these structures, which is the likely cause of any warning on its trajectory's energy.", "known_errors": ["Against 15 barriers of small molecules on Ru, Rh, Ir and NiAl, derived from measurements (three are those of functionals that match molecular beams, one of them RPBE), the mean absolute error was 0.41 eV (46% of the mean size) in rev-vdW-DF2, 0.50 (55%) in r²SCAN+rVV10, 0.35 (39%) in optB88-vdW and 0.16 (18%) in RPBE. On average rev-vdW-DF2 put the 7 from the gas 0.56 eV (77%) too low, the 5 splittings on the surface 0.29 eV (31%) too low and the 3 recombinations 0.28 eV (22%) too high. In rev-vdW-DF2, 29 differences between them of over 0.2 eV (0.87 on average) were 58% off, and 86% had the right sign. So rev-vdW-DF2 missed our pass mark (0.2 eV and 25%, with differences under 50% off and 85% right in sign). RPBE met it. Trends between faces are barely tested. No measured case had a halogen, a precursor or a large ligand, or was on Mo or a silicide.", "In all 26 whole reactions that were checked against tabulated enthalpies (of metal halides, carbonyls and RuO₄), all four methods put the way from the gaseous precursor to the film too far uphill, by a mean 1.6 to 1.9 eV a molecule (47% to 57% of the mean size). Their spread doesn't show this error, and how it's shared among the steps is unknown.", "A random 162 steps were searched again on PET-MAD alone, about three times as hard and from another seed. In rev-vdW-DF2 its top was over 0.1 eV lower (about 14% of a typical barrier) in 24, and that much higher in 11. Only 10 of the lower ones were converged saddles that lead to the products, and those were at most 0.5 eV lower.", "As a test of the program alone, VASP made r²SCAN+rVV10 single points on the same structures for 1099 steps of smaller fragments without spin. Its barriers differed from our DFT code's by a mean 0.004 eV (0.6% of their mean size), and by at most 0.03."], "outcome": "The top is a saddle that was converged on DFT's forces, with a negative curvature along its mode. DFT relaxations from its two sides gave the structures before and after it. Those could stop at 0.05 eV/Å, so either may be a shelf and no true minimum.", "top_above_the_reactants_eV": {"rev-vdW-DF2": 0.25, "r²SCAN+rVV10": 0.2, "optB88-vdW": 0.3, "RPBE": 0.23, "range": "0.10 eV, 41% of their mean size (0.10 eV without RPBE)"}, "top_above_the_free_molecule_eV": {"rev-vdW-DF2": -4.77, "r²SCAN+rVV10": -5.33, "optB88-vdW": -4.51, "RPBE": -2.59, "range": "2.74 eV, 64% of their mean size (0.82 eV without RPBE)", "signs": "agree"}, "reaction_energy_eV": {"rev-vdW-DF2": -0.16, "r²SCAN+rVV10": -0.29, "optB88-vdW": -0.1, "RPBE": -0.23, "range": "0.19 eV, 97% of their mean size (0.19 eV without RPBE)", "signs": "agree"}, "rates": {"about": "By transition-state theory, at kT/h over the highest in free energy of the top and the two sides, with no tunnelling, diffusion or count of equivalent paths. Where two fragments meet, a constant is per site, and is to be multiplied by both coverages. The adsorbate's atoms vibrate harmonically on a rigid slab, with imaginary modes and those under 50 cm⁻¹ raised to that, which understates the entropy of what is loosely bound.", "°C": [200, 300, 400], "forward": {"rev-vdW-DF2_zero_point_change_to_the_top_eV": -0.09, "rev-vdW-DF2_prefactor_over_the_top_at_300_°C_per_s": "1.9e+13", "log10_rate_constant_per_s": {"rev-vdW-DF2": [11.5, 11.9, 12.2], "r²SCAN+rVV10": [12.0, 12.3, 12.5], "optB88-vdW": [11.0, 11.5, 11.8], "RPBE": [11.7, 12.0, 12.3], "range": [1.0, 0.8, 0.7], "range_without_RPBE": [1.0, 0.8, 0.7]}}, "backward": {"rev-vdW-DF2_zero_point_change_to_the_top_eV": -0.04, "rev-vdW-DF2_prefactor_over_the_top_at_300_°C_per_s": "9.2e+12", "log10_rate_constant_per_s": {"rev-vdW-DF2": [9.0, 9.7, 10.3], "r²SCAN+rVV10": [8.1, 9.0, 9.7], "optB88-vdW": [9.1, 9.8, 10.3], "RPBE": [8.4, 9.2, 9.8], "range": [1.0, 0.8, 0.6], "range_without_RPBE": [1.0, 0.8, 0.6]}}, "from_the_gas": {"about": "Of an ideal gas that is trapped at every collision, and then either leaves or takes this step, on 15 sites a nm².", "collisions_per_site_and_s_at_10_Pa": [4500.0, 4100.0, 3800.0], "log10_chance_per_collision": {"rev-vdW-DF2": [0.0, 0.0, 0.0], "r²SCAN+rVV10": [0.0, 0.0, 0.0], "optB88-vdW": [0.0, 0.0, 0.0], "RPBE": [0.0, 0.0, 0.0], "range": [0.0, 0.0, 0.0], "range_without_RPBE": [0.0, 0.0, 0.0]}}}, "in_rev-vdW-DF2": {"apart": {"WH2Cp2*": "W to 4 W; C to 3 W; C to 1 W (×3); C to 2 W; H to 1 W (×2)", "WHCp2*": "W to 4 W; C to 2 W (×4); C to 1 W; H to 1 W", "H*": "H to 3 W"}, "along_the_path": {"before": {"eV_against_the_top_on_the_structures_mesh": -0.18, "parting_W1–H22_Å": 1.83, "bonded": "W to 4 W; C to 2 W (×3); C to 1 W (×2); H to 1 W (×2)"}, "top": {"eV_against_the_top_on_the_structures_mesh": 0.0, "parting_W1–H22_Å": 2.35, "bonded": "W to 4 W; C to 2 W (×3); C to 1 W (×2); H to 2 W; H to 1 W"}, "after": {"eV_against_the_top_on_the_structures_mesh": -0.28, "parting_W1–H22_Å": 3.51, "bonded": "W to 4 W; C to 2 W (×4); C to 1 W; H to 3 W; H to 1 W"}}, "at_the_top": {"bonds_to_the_slab_Å": {"W1–W(s)": [2.64, 2.71, 2.82, 3.28], "C12–W(s)": [2.3, 2.58], "C14–W(s)": [2.31, 2.66], "C16–W(s)": [2.34, 2.62], "C18–W(s)": [2.29], "C20–W(s)": [2.23], "H22–W(s)": [1.87, 2.11], "H23–W(s)": [1.92]}, "own_bonds_Å": {"W1–C2": 2.38, "W1–C4": 2.38, "C2–C4": 1.42, "W1–C6": 2.34, "C4–C6": 1.43, "W1–C8": 2.31, "C6–C8": 1.43, "W1–C10": 2.35, "C2–C10": 1.43, "C8–C10": 1.44, "C12–C14": 1.5, "C14–C16": 1.5, "C16–C18": 1.49, "W1–C20": 2.38, "C12–C20": 1.51, "C18–C20": 1.51, "W1–H23": 1.81}, "bader_charge_e": -1.54, "bader_charges_e": {"W1": 0.87, "C2": -0.11, "C4": -0.16, "C6": -0.14, "C8": -0.16, "C10": -0.15, "C12": -0.28, "C14": -0.27, "C16": -0.28, "C18": -0.25, "C20": -0.4}, "work_function_eV": {"clean": 5.04, "with_it": 4.01}, "d_band_centre_of_the_bonded_atoms_when_clean_eV": 0.01, "largest_move_of_a_slab_atom_Å": 0.15, "wavenumbers_cm-1": "476i 49 64 80 90 103 122 132 183 202 278 291 302 318 327 403 436 504 533 573 576 655 687 692 762 779 790 797 798 809 816 835 856 867 888 890 909 921 939 971 976 986 1009 1032 1043 1096 1109 1177 1186 1218 1229 1238 1260 1334 1347 1395 1401 1426 1469 2745 2982 3013 3032 3045 3055 3127 3133 3143 3150", "structure_Å": "W1 0.00 0.00 2.15; C2 -0.70 1.62 3.75; H3 -0.31 2.64 3.71; C4 -1.86 1.15 3.08; H5 -2.58 1.78 2.54; C6 -2.00 -0.25 3.34; H7 -2.81 -0.88 2.99; C8 -0.91 -0.65 4.18; H9 -0.74 -1.64 4.58; C10 -0.10 0.52 4.43; H11 0.79 0.56 5.05; C12 3.37 -0.83 2.02; H13 3.64 0.11 2.52; C14 4.33 -1.97 2.06; H15 5.20 -1.89 2.72; C16 3.51 -3.23 2.08; H17 3.83 -4.06 2.71; C18 2.08 -2.83 2.10; H19 1.36 -3.46 2.63; C20 1.97 -1.34 2.27; H21 1.60 -1.02 3.28; H22 -0.61 -2.17 1.48; H23 1.20 1.34 1.95; W(s) -1.18 -1.10 0.06; W(s) -2.00 1.54 0.06; W(s) 1.66 -0.99 0.10; W(s) 0.73 1.62 0.10; W(s) 4.40 -0.99 -0.02; W(s) 5.22 -3.57 0.13; W(s) 2.52 -3.64 0.01; W(s) -0.24 -3.64 0.02"}}, "notes": ["Whatever has over nine atoms other than H is in a wider cell than the rest. Each energy is taken against its own cell's clean slab."], "doubts": ["Some of these results are doubtful; see the notes after them."], "notes_on_the_results": {"doubts": ["WH2Cp2* has a ring that lies on the slab, and holds its W by only one carbon, so it's well on the way to splitting.", "WHCp2* has a ring that lies on the slab, and holds its W by only one carbon, so it's well on the way to splitting.", "On PET-MAD the molecule broke as it landed in 16 of 112 tries, so it probably also has a faster way to split than this one."]}, "run_times": ["a search for a fragment's poses with the learned potential PET-MAD (123 atoms): 2,678 s on 16 vCPUs (Intel Xeon).", "a search for a step's saddles with the learned potential PET-MAD, 2 runs (123 atoms): 1,039 to 1,777 s each on 16 vCPUs (AMD EPYC).", "rev-vdW-DF2 search for a saddle and its ends in our DFT code, with the learned potential PET-MAD choosing the steps, 2 runs (123 atoms): 2,289 to 2,547 s each on 16 vCPUs (AMD EPYC, Intel Xeon).", "rev-vdW-DF2 relaxation of a slab in our DFT code (100 atoms): 89 s on 16 vCPUs (AMD EPYC).", "rev-vdW-DF2 single point on a slab in our DFT code, with a search for lower electronic states, 3 runs (100 to 123 atoms): 66 to 1,211 s each on 16 vCPUs (AMD EPYC, Intel Xeon).", "r²SCAN+rVV10 single point on a slab in our DFT code, with a search for lower electronic states, 2 runs (100 to 123 atoms): 385 to 846 s each on 16 vCPUs (AMD EPYC, Intel Xeon).", "optB88-vdW single point on a slab in our DFT code, with a search for lower electronic states, 2 runs (100 to 123 atoms): 130 to 343 s each on 16 vCPUs (AMD EPYC, Intel Xeon).", "RPBE single point on a slab in our DFT code, with a search for lower electronic states, 2 runs (100 to 123 atoms): 136 to 159 s each on 16 vCPUs (AMD EPYC, Intel Xeon).", "searches for saddles and their ends with a learned potential, and not DFT (123 atoms): 21 s on one shared H100.", "rev-vdW-DF2 force constants of an adsorbate by finite differences in our DFT code, 4 runs (123 atoms): 1,265 to 4,029 s each on 16 vCPUs (AMD EPYC, Intel Xeon)."]}